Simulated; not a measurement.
{"formula": "AgTaO3", "space_group": "Cmcm", "property": "electric field gradients and quadrupole couplings", "method": {"name": "r²SCAN", "program": "dft", "known_error": "In our tests on 74 crystals, 83 quadrupole couplings of various elements lay typically 10% from the measured ones, and within 25% four times in five, though small ones can be far off."}, "notes": ["The gradients are for atoms at rest. Vzz is the tensor's principal value of largest size. A coupling is the size of eQVzz/h, for the isotope's tabulated quadrupole moment Q (Stone, IAEA, INDC(NDS)-0833, 2021). A site's number counts its element's sites in the structure's order.", "Spin–orbit coupling is left out, which can move the gradients at and beside Ta. In our tests it moved some heavy elements' by next to nothing, and Bi's in Bi₂Se₃ by over half.", "The remaining notes are on the crystal's structure and ground state.", "r²SCAN puts Cu's and Ag's filled d levels too high, so such a compound's gap is typically 0.8 to 1.5 eV too narrow, and can close."], "caution": "Some of these results are doubtful; see the notes after them.", "structure": {"cell": {"a": 7.813, "b": 7.874, "c": 7.878}, "sites": [["Ag", "4c", 0, 0.0039, 0.25], ["Ag", "4c", 0, 0.5056, 0.25], ["Ta", "8d", 0.25, 0.25, 0], ["O", "8e", 0.2136, 0, 0], ["O", "8f", 0, 0.2845, 0.0337], ["O", "8g", 0.216, 0.7445, 0.25]], "relaxed_in": "r²SCAN", "starting_structure": "a calculated one from the Open Quantum Materials Database"}, "values": {"sites": {"Ag1": {"Vzz_1e21_V_per_m2": 3.47, "asymmetry": 0.12}, "Ag2": {"Vzz_1e21_V_per_m2": 5.48, "asymmetry": 0.85}, "Ta": {"Vzz_1e21_V_per_m2": 0.89, "asymmetry": 0.61, "isotope": "181Ta", "quadrupole_coupling_size_MHz": 68.4, "highest_NQR_line_MHz": 14.1}, "O1": {"Vzz_1e21_V_per_m2": 1.17, "asymmetry": 0.35, "Vzz_axis": "along b (towards a neighbouring Ta)", "isotope": "17O", "quadrupole_coupling_size_MHz": 0.725, "highest_NQR_line_MHz": 0.213}, "O2": {"Vzz_1e21_V_per_m2": -1.15, "asymmetry": 0.91, "Vzz_axis": "at 90° to its shortest bond (to Ta)", "isotope": "17O", "quadrupole_coupling_size_MHz": 0.71, "highest_NQR_line_MHz": 0.19}, "O3": {"Vzz_1e21_V_per_m2": 1.17, "asymmetry": 0.59, "Vzz_axis": "along c (towards a neighbouring Ta)", "isotope": "17O", "quadrupole_coupling_size_MHz": 0.722, "highest_NQR_line_MHz": 0.205}}}, "ground_state": {"method": "r²SCAN", "program": "dft", "energy_above_hull_meV_per_atom": 0, "magnetic_order": "none"}, "notes_on_the_results": {"notes": ["By Löwdin's projections, O1's p orbital along the axis of Vzz holds 1.63 electrons, and the two across it 1.69 each on average; O2's p orbital along the axis of Vzz holds 1.69 electrons, and the two across it 1.66 each on average; O3's p orbital along the axis of Vzz holds 1.63 electrons, and the two across it 1.69 each on average. These counts move charge from anions to cations, so they compare only between sites with like neighbours, and to about 0.03 electron. In our tests an imbalance of under 0.2 electron followed the gradient poorly.", "Where the asymmetry is near 1, Vzz's sign and axis say little."]}, "run_times": {"this_property": ["r²SCAN single point with electric field gradients (20 atoms, 150 k-points): 17 s on 4 vCPUs (AMD EPYC).", "r²SCAN single point (20 atoms, 150 k-points): 27 s on 4 vCPUs (AMD EPYC).", "Together these used 2.9 vCPU-minutes."]}}